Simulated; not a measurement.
{"film": "amorphous In–Ga–Zn oxide (In:Ga:Zn = 5:1:3)", "defect": "an oxygen vacancy", "method": "Plane-wave PAW DFT in VASP 6.6.1, with the potentials In_d, Ga_d_GW, Zn, O and H, at 450 eV, in a periodic amorphous cell of about 72 metal atoms, made self-consistent at the one k-point (¼, ¼, ¼). Each run begins with a rough one in PBEsol, which in a charged cell gives a BRMIX warning, as it starts from neutral atoms. Every run is a single point at a structure that r²SCAN relaxed in our DFT code, in a cell that a learned potential had quenched. A defect's structure is a minimum from a search about one site. It needn't be the lowest there, nor its charge the stable one. The cell has one defect for about 100 O, and a uniform background cancels any charge. Its O are matched to the perfect film's by the least movement, which also names any vacant site, and a distance from the defect is from the nearest of that site and its H. The O K edge is the absorption of X-rays by one O's 1s electron, in the dipole approximation, as the mean of three polarisations. The cell is made self-consistent, without spin, with a whole 1s electron or half of one taken from that O and from the cell, in the meta-GGA r²SCAN or LAK. With that density held, the empty levels are found at four special k-points. A line's energy is its level, plus the cost in total energy of the whole hole in the same functional, plus one constant for each method, which puts crystalline ZnO's highest peak at 537.6 eV, the median of seven published spectra, which span 1.1 eV. Lines are Gaussians, 1 eV wide at half height, and there are no vibrations or excitations of a second electron. Everything is for 528 to 548 eV. The edge is where the cross-section first reaches 0.25 Mb, the mean energy is weighted by it, and a peak is a maximum that stands out by 3% of the highest. An initial-state shift is the depth of r²SCAN's 1s level with no hole, less the mean in the perfect cell. For that, the levels of the half of the atoms that lie furthest from the defect are aligned with the perfect cell's. The O is the hydroxyl's, or at a vacancy the one within 4 Å whose level the vacancy changes most, up or down. It's compared with the O at the same site of the perfect film. A film's spectrum would be the mean over all its O. In, Ga and Zn count as bonded to O within 2.65, 2.35 and 2.5 Å, and to H within 2.45, 2.2 and 2.25, and H to O within 1.3.", "film's_making": "The film is modelled by 6 cubic, periodic and stoichiometric cells of 168 atoms, with no surface and no hydrogen of their own. A learned potential cooled each from a melt, at 10 K/ps from 1,900 to 700 K, at no pressure. 2 more of this film's cells were dropped for beginning to crystallise. r²SCAN relaxed the cells to zero pressure, though a cube keeps a shear stress of about 1 GPa, and aged them: it put a vacancy (neutral, and +2) or a proton at each O, or a hydride beside each metal atom, relaxed, undid that and relaxed again, and kept any form that was over 0.04 eV lower with no O–O or metal–metal bond. A wider search can still find lower ones. A sputtered or ALD film isn't made so, and its structure may differ.", "known_errors": "At three sites in r²SCAN with a whole hole, a 3×3×3 mesh in place of the four k-points changed the cross-section by 1% on average, and moved the edge and peaks by at most 0.1 eV, though a faint peak can come or go. No larger cell was tried, and no second code has repeated a spectrum.", "lab_check": "Six measured peaks of crystalline β-Ga₂O₃, In₂O₃ and Mg(OH)₂ were compared with our nearest ones. On the scale that we had fixed beforehand, from the highest peaks of ZnO and MgO, r²SCAN's with a whole hole were 1.0 eV off on average, or 30% of the peaks' spacing, which misses our bar of 15%. That matched different peaks of MgO, so after seeing the spectra we set the scale here on ZnO alone. On it the miss is 0.5 eV (15%) with a whole hole in either functional, which is no fresh test. Half a hole does as well on the oxides, but gives no separate first peak in the hydroxide. The heights weren't checked, and we found no measured spectrum of a film like these or of a defect.", "series": "O K edges: oxygen vacancies in amorphous In–Ga–Zn oxide (In:Ga:Zn = 5:1:3)", "cell": {"name": "cell 3, site 164", "atoms_with_no_defect": "In40 Ga8 Zn24 O96", "side_Å": 12.96, "film's_density_g/cm³": 6.31}, "charge": "0", "metals_about_the_vacant_site_in_the_perfect_film": "In3Ga", "atoms_within_4_Å_of_the_defect_or_described_below,_by_their_numbers_in_this_cell,_xyz_in_Å": "the vacant site: 0.00 0.00 0.00; In 5: 0.57 -1.35 1.35; In 21: -1.06 0.96 1.56; In 17: -1.66 -1.12 -1.20; O 131: -2.27 0.63 -0.25; O 165: -0.34 0.06 -2.54; Ga 45: 1.33 0.83 -2.07; O 132: -0.61 -2.59 -0.08; O 140: 0.16 2.62 1.07; O 90: 2.40 0.44 1.71; O 123: 2.50 1.51 -0.77; O 100: 2.31 -0.88 -1.86; O 72: -2.16 -0.83 2.20; O 146: 2.25 -2.26 0.53; O 129: 0.36 2.56 -2.22; In 39: 3.44 -0.39 0.02; In 10: 2.30 2.59 0.95; Zn 62: -0.11 3.60 -0.68; Zn 69: -1.45 1.88 -2.97; Zn 53: 2.23 -2.81 -1.41; O 111: -3.26 -2.12 0.19", "about_this_form": ["In r²SCAN this form's highest filled level lies over the conduction edge or within 0.3 eV of it, so in a larger cell the band may take its electrons."], "O": "atom 132", "is": "the most changed O within 4 Å", "neighbours_(and_how_many_O_each_metal_has)": "Zn at 1.97 Å (4 O), In at 2.13 Å (5 O), In at 2.22 Å (4 O), In at 2.35 Å (6 O)", "from_the_defect_Å": 2.66, "in_the_perfect_film": "Zn at 1.94 Å (4 O), In at 2.19 Å (6 O), In at 2.22 Å (6 O), In at 2.22 Å (6 O)", "moved_from_there_Å": 0.17, "initial-state_shift_in_r²SCAN_eV": 0.17, "of_which_the_change_from_the_perfect_film_eV": 0.33, "absorption_in_the_perfect_film": {"cross-section_in_Mb_at_every_0.5_eV_from_528_eV": {"r²SCAN, whole hole": "0.00 0.00 0.00 0.00 0.01 0.02 0.08 0.22 0.41 0.61 0.76 0.78 0.70 0.65 0.72 0.86 0.87 0.82 0.78 0.71 0.70 0.70 0.72 0.69 0.64 0.58 0.52 0.47 0.42 0.37 0.34 0.34 0.34 0.35 0.34 0.32 0.33 0.34 0.33 0.35 0.35", "r²SCAN, half a hole": "0.00 0.00 0.00 0.01 0.03 0.07 0.16 0.28 0.42 0.58 0.73 0.82 0.76 0.69 0.79 0.88 0.91 0.93 0.88 0.84 0.84 0.90 0.92 0.91 0.86 0.77 0.66 0.59 0.53 0.47 0.43 0.41 0.42 0.41 0.39 0.39 0.39 0.38 0.40 0.41 0.38", "LAK, whole hole": "0.00 0.00 0.00 0.00 0.01 0.03 0.10 0.24 0.42 0.59 0.72 0.75 0.70 0.66 0.72 0.85 0.84 0.80 0.76 0.68 0.66 0.67 0.70 0.66 0.61 0.55 0.50 0.45 0.41 0.37 0.34 0.32 0.32 0.33 0.33 0.32 0.33 0.34 0.33 0.35 0.34"}, "peaks_in_eV_(and_Mb)": {"r²SCAN, whole hole": "533.3 (0.79), 535.7 (0.89)", "r²SCAN, half a hole": "533.5 (0.82), 536.4 (0.93), 538.9 (0.93)", "LAK, whole hole": "533.3 (0.75), 535.7 (0.86), 539.0 (0.70)"}, "edge_eV": {"r²SCAN, whole hole": 531.6, "r²SCAN, half a hole": 531.4, "LAK, whole hole": 531.54}, "mean_energy_eV": {"r²SCAN, whole hole": 538.49, "r²SCAN, half a hole": 538.68, "LAK, whole hole": 538.47}}, "absorption_with_the_defect": {"cross-section_in_Mb_at_every_0.5_eV_from_528_eV": {"r²SCAN, whole hole": "0.00 0.00 0.00 0.00 0.02 0.08 0.21 0.40 0.51 0.56 0.67 0.85 0.88 0.80 0.84 0.90 0.80 0.66 0.64 0.64 0.65 0.65 0.61 0.57 0.51 0.46 0.43 0.37 0.33 0.32 0.31 0.30 0.31 0.32 0.32 0.32 0.32 0.33 0.36 0.39 0.42", "r²SCAN, half a hole": "0.00 0.00 0.00 0.03 0.08 0.16 0.29 0.45 0.55 0.59 0.74 0.92 0.88 0.84 0.98 1.04 0.94 0.86 0.80 0.77 0.78 0.82 0.81 0.72 0.64 0.59 0.52 0.45 0.41 0.39 0.37 0.37 0.37 0.35 0.36 0.36 0.36 0.38 0.40 0.42 0.45", "LAK, whole hole": "0.00 0.00 0.00 0.00 0.02 0.10 0.25 0.42 0.49 0.53 0.67 0.87 0.87 0.78 0.81 0.87 0.75 0.63 0.62 0.61 0.61 0.61 0.60 0.55 0.48 0.44 0.41 0.36 0.32 0.31 0.30 0.29 0.30 0.31 0.31 0.32 0.32 0.33 0.36 0.39 0.41"}, "peaks_in_eV_(and_Mb)": {"r²SCAN, whole hole": "533.8 (0.90), 535.5 (0.90)", "r²SCAN, half a hole": "533.6 (0.93), 535.4 (1.05), 538.7 (0.83)", "LAK, whole hole": "533.7 (0.90), 535.4 (0.87)"}, "edge_eV": {"r²SCAN, whole hole": 531.1, "r²SCAN, half a hole": 530.89, "LAK, whole hole": 530.99}, "mean_energy_eV": {"r²SCAN, whole hole": 538.16, "r²SCAN, half a hole": 538.17, "LAK, whole hole": 538.14}}, "change_from_the_perfect_film_eV": {"edge": {"r²SCAN, whole hole": -0.5, "r²SCAN, half a hole": -0.52, "LAK, whole hole": -0.55}, "mean energy": {"r²SCAN, whole hole": -0.33, "r²SCAN, half a hole": -0.5, "LAK, whole hole": -0.34}}, "run_times": ["r²SCAN ground state, with core levels and field gradients, in VASP, 2 runs (167 to 168 atoms): 543 to 796 s each on 16 vCPUs (AMD EPYC, Intel Xeon).", "r²SCAN single point with a core hole, and its absorption at that density, in VASP, 2 runs (167 to 168 atoms): 2,161 to 2,263 s each on 16 vCPUs (AMD EPYC).", "r²SCAN single point with half a core hole, and its absorption at that density, in VASP, 2 runs (167 to 168 atoms): 2,196 to 2,591 s each on 16 vCPUs (AMD EPYC).", "LAK single point with a core hole, and its absorption at that density, in VASP, 2 runs (167 to 168 atoms): 2,676 to 2,809 s each on 16 vCPUs (AMD EPYC).", "LAK ground state, with core levels and field gradients, in VASP, 2 runs (167 to 168 atoms): 601 to 844 s each on 16 vCPUs (AMD EPYC)."]}